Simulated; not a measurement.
{"formula": "BaMg9In3", "space_group": "C2/m", "property": "electric field gradients and quadrupole couplings", "method": {"name": "r²SCAN", "program": "dft", "known_error": "In our tests on 74 crystals, 83 quadrupole couplings of various elements lay typically 10% from the measured ones, and within 25% four times in five, though small ones can be far off."}, "notes": ["The gradients are for atoms at rest. Vzz is the tensor's principal value of largest size. A coupling is the size of eQVzz/h, for the isotope's tabulated quadrupole moment Q (Stone, IAEA, INDC(NDS)-0833, 2021). A site's number counts its element's sites in the structure's order.", "Spin–orbit coupling is left out, which can move the gradients at and beside In. In our tests it moved some heavy elements' by next to nothing, and Bi's in Bi₂Se₃ by over half."], "caution": "Some of these results are doubtful; see the notes after them.", "values": {"sites": {"Ba": {"Vzz_1e21_V_per_m2": -2.64, "asymmetry": 0.04, "isotope": "137Ba", "quadrupole_coupling_size_MHz": 15.1, "highest_NQR_line_MHz": 7.55}, "Mg1": {"Vzz_1e21_V_per_m2": -0.15, "asymmetry": 0.75, "isotope": "25Mg", "quadrupole_coupling_size_MHz": 0.715, "highest_NQR_line_MHz": 0.197}, "Mg2": {"Vzz_1e21_V_per_m2": 0.49, "asymmetry": 0.67, "isotope": "25Mg", "quadrupole_coupling_size_MHz": 2.36, "highest_NQR_line_MHz": 0.66}, "Mg3": {"Vzz_1e21_V_per_m2": 0.52, "asymmetry": 0.74, "isotope": "25Mg", "quadrupole_coupling_size_MHz": 2.52, "highest_NQR_line_MHz": 0.696}, "In1": {"Vzz_1e21_V_per_m2": -2.95, "asymmetry": 0.4, "Vzz_axis": "at 48° to its shortest bond (to Mg)", "isotope": "115In", "quadrupole_coupling_size_MHz": 55.0, "highest_NQR_line_MHz": 9.04}, "In2": {"Vzz_1e21_V_per_m2": -5.77, "asymmetry": 0.88, "Vzz_axis": "at 32° to its shortest bond (to Mg)", "isotope": "115In", "quadrupole_coupling_size_MHz": 108, "highest_NQR_line_MHz": 16.8}}}, "structure": {"cell": {"a": 6.059, "b": 14.612, "c": 7.93, "beta": 112.51}, "sites": [["Ba", "2a", 0, 0, 0], ["Mg", "2c", 0, 0, 0.5], ["Mg", "8j", 0.1091, 0.3894, 0.2193], ["Mg", "8j", 0.1726, 0.1784, 0.3563], ["In", "2d", 0, 0.5, 0.5], ["In", "4e", 0.25, 0.25, 0]], "relaxed_in": "r²SCAN", "starting_structure": "a calculated one from the Alexandria database"}, "ground_state": {"method": "r²SCAN", "program": "dft", "energy_above_hull_meV_per_atom": 31, "magnetic_order": "none"}, "notes_on_the_results": {"notes": ["At In1, a coarser mesh of k-points changes the gradient by 7%.", "By Löwdin's projections, In1's p orbital along the axis of Vzz holds 1.17 electrons, and the two across it 1.20 each on average; In2's p orbital along the axis of Vzz holds 1.19 electrons, and the two across it 1.02 each on average. These counts move charge from anions to cations, so they compare only between sites with like neighbours, and to about 0.03 electron. In our tests an imbalance of under 0.2 electron followed the gradient poorly.", "At Ba, Mg1, Mg2 and Mg3, a coarser mesh of k-points may change the gradient by up to a quarter, or by 0.04 × 10²¹ V/m² where it is small.", "Where the asymmetry is near 1, Vzz's sign and axis say little."]}, "run_times": {"this_property": ["r²SCAN single point with electric field gradients, 2 runs (13 atoms): 19 s (375 k-points) and 23 s (648 k-points) on 16 vCPUs (AMD EPYC).", "r²SCAN single point (13 atoms, 375 k-points): 24 s on 16 vCPUs (AMD EPYC).", "Together these used 18 vCPU-minutes."]}}